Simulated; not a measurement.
{"material": "amorphous SiO₂/largely crystalline HfO₂ with an oxide layer of 75% Ti and 25% Pm", "family": "dipole layers between amorphous silica and largely crystalline hafnia", "design": {"dopant": "Ti", "codopant": "Pm", "share": 25}, "added_cations_1e14_per_cm2": {"Pm": 1.81, "Ti": 5.44}, "method": "Learned potentials made this structure. NEP89 quenched the two films, and PET-MAD relaxed them, and then, with every mass set to 25 u, melted the middle of the stack at 5000 K, held it at 3200 K for 4.5 ps, cooled it to 1400 K in 9 ps and then to 100 K, and relaxed it. r²SCAN in our DFT code at 500 eV (PAW, Γ point, dipole correction) then relaxed it for up to 12 steps, towards 0.12 eV/Å. Atoms tagged 0 stayed where the potentials put them, and those tagged 2 moved as one body. The undoped stacks' and crystalline oxides' values were calculated beforehand in our DFT code, with the same PAW files. A threshold shift is the vacuum step of a blank, which is the same stack with a layer of HfO₂, less this stack's. The learned potential is poor for open 4f shells, so it melted La in place of Pm, and only the DFT relaxation tells the two apart. There Pm is trivalent, with its 4f electrons held in the core, so their levels are left out of the gap.", "check_against_measurements": "This method missed its check: for six elements, differences between mean shifts were 0.32 V off, where 0.25 was allowed and predicting no change gives 0.44. That supports a large change's direction, and not its size. The other quantities are unchecked. No measured shift was compared for Pm. Measured with Ti alone, in other stacks: about +0.25 V for 1 nm of its oxide (Maeng et al., Applied Physics Letters 96, 082905, 2010).", "limits": "There is no silicon channel, gate metal or fixed charge, and the layer was put at the interface by hand. The potentials have no explicit long-range electrostatics. PET-MAD's energies favour large dipoles more than r²SCAN's do, so it probably exaggerates differences between layers. The slab's free faces can set its gap. The melt's height is fixed by an assumed volume for each oxide, which the added thickness mostly repeats.", "note": "This is one small glass. Its step scatters from glass to glass by 0.6 to 1.2 V, depending on the layer, so only the mean of many is a prediction. A state's shares are as our DFT code divides it among the atoms, and another division would give other shares.", "caution": "Some of these results are doubtful; see the notes after them.", "zero_of_the_shifts": "The blank only adds HfO₂ to HfO₂, which should shift nothing, yet its vacuum step lies 0.26 ± 0.05 V from that of the stack with no layer, for an unknown cause. So the zero of these shifts is unsure by about that much, and those from the blank were mostly more negative than the measured ones. This layer's mean shift is negative from the blank and positive from the stack with no layer, so the calculation doesn't show which way it moves a threshold.", "threshold_shift_of_all_cells_V": {"mean": -0.133, "standard_error": 0.073, "cells": 127, "mean_from_the_stack_with_no_layer": 0.135}, "r2SCAN": {"vacuum_step_hafnia_less_silica_eV": 1.002, "slab_gap_eV": 2.259, "highest_filled_state_shares": {"O": 0.95, "Si": 0.0, "Hf": 0.05, "Pm": 0.0, "Ti": 0.0}, "lowest_empty_state_shares": {"O": 0.51, "Si": 0.48, "Hf": 0.0, "Pm": 0.0, "Ti": 0.0}, "threshold_shift_V": -1.886, "largest_force_left_eV_per_angstrom": 0.07, "dopants": {"Pm": {"effective_coordination_number": 5.33, "oxygen_bond_angstrom": 2.366, "share_of_its_oxygens_on_Si": 0.31, "share_of_its_oxygens_on_Hf": 0.69}, "Ti": {"effective_coordination_number": 4.26, "oxygen_bond_angstrom": 1.872, "share_of_its_oxygens_on_Si": 0.32, "share_of_its_oxygens_on_Hf": 0.68}}, "Si_O_Si_bridges": 42, "oxygens_on_one_Si": 11, "O_O_bonds": 0}, "structure_from_the_learned_potentials": {"cell_angstrom": [10.5, 10.5, 29.0], "elements": "O Si O O O O Si O O O Si O O Si O O Si Si Si O O Si O O O Si Si O Si O O O Si O O Si Si O O Si O Si O Si O O O O Si Si O O Si O O Si O O Si O O O O O O O Si O O O Si O O O Hf O O O O O Hf O O Hf O O Hf O O O Hf O O O Hf O O O Hf O Hf O O O O O O O O O O O Hf O O Hf Hf Hf O O Hf O O Hf Hf Hf Hf Hf Hf Hf O O O Hf Hf Hf O O O O O O Hf O Pm O O O Ti Ti O O Ti O Ti O O Ti Ti Pm O O O O O O O", "tags": "01001000101100110111010010110011010010011000100000010010000101110110111111221222111211221221211221211122211212222211212222212122211111112111121211111111111111111111111", "positions_angstrom": [[7.891, 5.193, 6.414], [9.21, 2.087, 10.713], [6.822, 0.282, 8.143], [1.609, 0.13, 8.094], [2.174, 1.108, 10.178], [0.536, 1.276, 5.972], [8.693, 3.921, 7.078], [8.406, 7.182, 8.115], [0.73, 9.639, 16.196], [0.491, 7.145, 8.007], [8.672, 4.945, 10.074], [7.846, 1.736, 9.924], [2.058, 3.404, 5.464], [9.74, 7.282, 9.054], [9.877, 6.02, 10.063], [6.84, 8.613, 9.983], [4.563, 2.6, 8.352], [1.681, 6.105, 11.55], [6.112, 4.628, 14.142], [7.318, 5.81, 10.276], [5.439, 8.671, 7.847], [9.85, 8.202, 11.732], [3.94, 5.146, 5.325], [1.858, 6.798, 5.734], [4.582, 5.477, 10.058], [4.308, 0.776, 6.024], [4.71, 5.802, 11.769], [0.82, 7.436, 11.686], [6.03, 9.64, 8.997], [7.02, 7.79, 5.941], [5.854, 0.965, 14.886], [3.904, 0.739, 12.099], [7.302, 1.797, 8.41], [9.777, 8.566, 10.071], [4.41, 7.724, 5.579], [0.564, 7.515, 6.411], [7.063, 7.318, 10.962], [9.622, 7.086, 5.783], [4.414, 2.258, 5.275], [3.768, 0.965, 10.526], [8.37, 7.482, 11.891], [1.221, 1.483, 8.896], [6.127, 2.892, 8.45], [3.434, 6.524, 6.061], [5.177, 4.579, 12.689], [3.928, 3.719, 7.398], [5.436, 10.142, 5.666], [4.317, 1.161, 7.615], [8.194, 6.815, 6.534], [3.628, 3.622, 5.809], [8.135, 2.38, 7.126], [1.12, 5.014, 12.598], [0.884, 2.815, 6.393], [3.536, 6.479, 7.671], [10.283, 1.775, 9.522], [1.424, 10.497, 6.472], [8.848, 4.271, 8.638], [2.868, 0.084, 5.736], [5.616, 8.594, 6.23], [9.056, 3.742, 11.078], [0.703, 9.109, 6.153], [5.68, 7.084, 11.76], [3.708, 2.614, 16.566], [4.799, 10.356, 9.834], [10.112, 3.799, 6.304], [4.141, 2.469, 9.894], [3.373, 5.828, 9.116], [1.507, 2.741, 7.909], [1.999, 5.768, 9.898], [6.554, 8.857, 15.448], [2.885, 1.206, 16.309], [3.208, 6.34, 12.11], [10.008, 1.935, 18.172], [3.077, 0.878, 14.756], [10.153, 0.703, 22.196], [8.405, 10.086, 21.909], [3.161, 0.874, 20.063], [6.653, 9.764, 23.72], [8.404, 7.363, 21.717], [8.4, 2.113, 21.709], [0.33, 3.506, 17.057], [6.09, 0.022, 17.443], [5.118, 2.188, 18.674], [4.902, 8.617, 23.298], [2.107, 4.818, 17.308], [8.935, 10.411, 15.219], [1.402, 8.619, 23.301], [1.401, 4.84, 21.911], [6.371, 5.811, 19.968], [4.902, 10.088, 21.906], [8.402, 3.364, 23.295], [0.919, 7.21, 14.736], [8.403, 4.838, 21.909], [1.218, 3.48, 19.146], [4.984, 7.472, 15.474], [3.153, 2.072, 23.665], [3.157, 7.323, 23.674], [0.704, 4.391, 15.166], [6.652, 5.952, 22.2], [1.125, 7.341, 18.454], [4.901, 7.138, 18.926], [8.807, 10.179, 18.027], [4.9, 4.839, 21.91], [6.649, 7.324, 23.668], [6.651, 2.072, 23.663], [8.936, 7.95, 16.037], [6.054, 6.207, 14.451], [4.898, 7.364, 21.714], [1.135, 10.031, 18.779], [4.9, 2.113, 21.709], [10.149, 2.071, 23.668], [1.402, 10.088, 21.908], [3.152, 0.703, 22.194], [1.399, 7.366, 21.719], [3.636, 8.765, 19.208], [8.236, 1.637, 19.249], [8.404, 8.616, 23.3], [2.268, 8.802, 17.656], [3.151, 9.765, 23.721], [1.399, 2.116, 21.711], [4.901, 3.364, 23.295], [10.154, 9.763, 23.724], [10.15, 7.321, 23.677], [1.533, 5.504, 19.226], [10.152, 5.954, 22.203], [1.291, 1.459, 19.476], [1.4, 3.366, 23.297], [6.654, 0.701, 22.193], [3.151, 5.954, 22.202], [7.369, 8.724, 17.41], [9.995, 0.757, 20.21], [6.137, 8.709, 19.183], [8.436, 7.39, 18.645], [8.398, 5.499, 19.208], [5.414, 3.807, 19.781], [4.922, 10.457, 19.144], [6.651, 4.512, 23.723], [3.656, 7.371, 17.076], [7.631, 2.221, 17.379], [10.156, 5.856, 20.12], [6.26, 9.944, 12.97], [10.151, 4.511, 23.725], [5.882, 1.949, 16.723], [3.15, 4.512, 23.725], [10.016, 8.681, 19.73], [4.793, 4.811, 18.095], [6.091, 7.091, 17.219], [7.377, 3.547, 19.613], [3.806, 4.48, 16.588], [9.998, 0.61, 16.675], [7.558, 4.037, 13.819], [9.495, 1.503, 12.139], [1.682, 5.677, 14.419], [9.909, 9.041, 13.087], [10.116, 8.652, 15.007], [5.494, 3.85, 15.461], [1.471, 1.597, 16.992], [7.168, 10.218, 14.418], [4.445, 0.041, 13.72], [9.62, 3.288, 13.636], [3.313, 5.842, 20.019], [3.44, 5.627, 15.078], [4.088, 8.88, 14.306], [6.69, 0.651, 20.094], [3.499, 0.034, 17.256], [9.902, 2.22, 15.688], [9.439, 4.725, 17.734]]}, "structure_after_r2SCAN": {"cell_angstrom": [10.5, 10.5, 29.0], "elements": "O Si O O O O Si O O O Si O O Si O O Si Si Si O O Si O O O Si Si O Si O O O Si O O Si Si O O Si O Si O Si O O O O Si Si O O Si O O Si O O Si O O O O O O O Si O O O Si O O O Hf O O O O O Hf O O Hf O O Hf O O O Hf O O O Hf O O O Hf O Hf O O O O O O O O O O O Hf O O Hf Hf Hf O O Hf O O Hf Hf Hf Hf Hf Hf Hf O O O Hf Hf Hf O O O O O O Hf O Pm O O O Ti Ti O O Ti O Ti O O Ti Ti Pm O O O O O O O", "tags": "01001000101100110111010010110011010010011000100000010010000101110110111111221222111211221221211221211122211212222211212222212122211111112111121211111111111111111111111", "positions_angstrom": [[7.891, 5.193, 6.414], [9.215, 2.115, 10.733], [6.822, 0.282, 8.143], [1.609, 0.13, 8.094], [2.182, 1.11, 10.16], [0.536, 1.276, 5.972], [8.693, 3.921, 7.078], [8.406, 7.182, 8.115], [0.858, 9.937, 15.995], [0.491, 7.145, 8.007], [8.676, 4.972, 10.066], [7.864, 1.752, 9.916], [2.058, 3.404, 5.464], [9.74, 7.282, 9.054], [9.893, 6.031, 10.055], [6.908, 8.664, 9.947], [4.563, 2.6, 8.352], [1.721, 6.212, 11.506], [6.288, 4.865, 14.033], [7.345, 5.864, 10.286], [5.439, 8.671, 7.847], [9.897, 8.313, 11.645], [3.94, 5.146, 5.325], [1.858, 6.798, 5.734], [4.62, 5.526, 10.042], [4.308, 0.776, 6.024], [4.75, 5.924, 11.731], [0.862, 7.548, 11.572], [6.03, 9.64, 8.997], [7.02, 7.79, 5.941], [5.974, 1.244, 14.702], [3.945, 0.865, 12.047], [7.302, 1.797, 8.41], [9.78, 8.618, 9.983], [4.41, 7.724, 5.579], [0.564, 7.515, 6.411], [7.112, 7.389, 10.955], [9.622, 7.086, 5.783], [4.414, 2.258, 5.275], [3.774, 0.986, 10.493], [8.438, 7.554, 11.852], [1.221, 1.483, 8.896], [6.127, 2.892, 8.45], [3.434, 6.524, 6.061], [5.277, 4.728, 12.64], [3.928, 3.719, 7.398], [5.436, 10.142, 5.666], [4.317, 1.161, 7.615], [8.194, 6.815, 6.534], [3.628, 3.622, 5.809], [8.135, 2.38, 7.126], [1.155, 5.144, 12.553], [0.884, 2.815, 6.393], [3.536, 6.479, 7.671], [10.292, 1.781, 9.538], [1.424, 10.497, 6.472], [8.848, 4.271, 8.638], [2.868, 0.084, 5.736], [5.616, 8.594, 6.23], [9.08, 3.774, 11.054], [0.703, 9.109, 6.153], [5.692, 7.226, 11.686], [3.806, 2.945, 16.355], [4.782, 10.351, 9.807], [10.112, 3.799, 6.304], [4.125, 2.495, 9.876], [3.395, 5.844, 9.118], [1.507, 2.741, 7.909], [2.02, 5.781, 9.881], [6.678, 9.157, 15.273], [2.991, 1.538, 16.134], [3.25, 6.481, 12.032], [10.113, 2.249, 17.961], [3.164, 1.152, 14.595], [10.261, 1.099, 21.95], [8.514, 10.483, 21.663], [3.272, 1.251, 19.828], [6.762, 10.161, 23.475], [8.512, 7.76, 21.471], [8.509, 2.51, 21.464], [0.384, 3.832, 16.874], [6.2, 0.336, 17.246], [5.229, 2.532, 18.46], [5.011, 9.014, 23.052], [2.178, 5.182, 17.051], [9.059, 10.654, 15.05], [1.51, 9.016, 23.056], [1.51, 5.237, 21.666], [6.473, 6.168, 19.753], [5.01, 10.484, 21.661], [8.51, 3.761, 23.05], [1.066, 7.497, 14.568], [8.511, 5.235, 21.664], [1.317, 3.833, 18.896], [5.154, 7.714, 15.329], [3.262, 2.468, 23.419], [3.265, 7.72, 23.428], [0.656, 4.701, 15.01], [6.761, 6.348, 21.955], [1.215, 7.706, 18.233], [4.995, 7.475, 18.755], [8.942, 10.478, 17.838], [5.008, 5.236, 21.664], [6.758, 7.72, 23.423], [6.76, 2.469, 23.418], [9.063, 8.195, 15.843], [6.231, 6.456, 14.281], [5.007, 7.761, 21.468], [1.241, 10.385, 18.538], [5.008, 2.51, 21.464], [10.257, 2.467, 23.422], [1.51, 10.485, 21.663], [3.26, 1.099, 21.949], [1.507, 7.763, 21.473], [3.728, 9.115, 19.014], [8.358, 1.992, 19.053], [8.512, 9.013, 23.054], [2.399, 9.136, 17.453], [3.259, 10.162, 23.476], [1.507, 2.512, 21.466], [5.009, 3.761, 23.05], [10.262, 10.16, 23.479], [10.258, 7.718, 23.432], [1.613, 5.866, 19.001], [10.26, 6.351, 21.958], [1.401, 1.805, 19.254], [1.509, 3.763, 23.052], [6.762, 1.098, 21.948], [3.259, 6.351, 21.956], [7.472, 9.069, 17.254], [10.102, 1.082, 19.976], [6.233, 9.047, 18.992], [8.568, 7.774, 18.467], [8.495, 5.882, 19.01], [5.543, 4.12, 19.596], [5.023, 10.792, 18.951], [6.76, 4.909, 23.477], [3.781, 7.689, 16.894], [7.754, 2.523, 17.177], [10.266, 6.236, 19.884], [6.373, 10.168, 12.802], [10.26, 4.908, 23.48], [6.006, 2.264, 16.542], [3.259, 4.909, 23.479], [10.16, 9.032, 19.485], [4.864, 5.148, 17.941], [6.242, 7.385, 17.057], [7.49, 3.904, 19.382], [3.905, 4.795, 16.441], [10.132, 0.899, 16.498], [7.72, 4.274, 13.657], [9.498, 1.606, 12.184], [1.776, 5.935, 14.377], [9.974, 9.256, 12.908], [10.22, 8.937, 14.845], [5.686, 4.132, 15.366], [1.576, 1.934, 16.798], [7.299, 10.509, 14.226], [4.558, 0.255, 13.661], [9.749, 3.521, 13.505], [3.381, 6.243, 19.786], [3.587, 5.905, 14.905], [4.183, 9.108, 14.203], [6.8, 1.021, 19.864], [3.622, 0.381, 17.077], [10.001, 2.485, 15.483], [9.524, 5.062, 17.56]]}, "notes_on_the_results": {"known_limit": "Where our DFT code holds a lanthanide's 4f shell in the core, it uses pslibrary's PAW files with an added f projector. That projector was set by agreement with VASP, so a repeat in VASP isn't wholly independent. "}, "run_times": ["melt and quench of 2 cells with the learned potential PET-MAD, 64 runs (167 atoms): 2,032 to 8,424 s each on 4 vCPUs (AMD EPYC, Intel Xeon).", "r²SCAN relaxation in our DFT code, 128 runs (167 atoms): 123 to 1,285 s each on 16 vCPUs (AMD EPYC, Intel Xeon).", "HSE06 single point in our DFT code, 4 runs (167 atoms): 502 to 1,219 s each on 16 vCPUs (AMD EPYC, Intel Xeon)."]}